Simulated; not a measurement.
{"formula": "In2AlN3", "space_group": "Cmc2_1", "property": "surface energy and band edges", "of": {"face": "(0 0 1)", "terminations": ["N, with 2 N at 0.26 Å beneath it as cut", "In2Al, with 2 N at 0.55 Å beneath it as cut"]}, "method": {"name": "r²SCAN on a slab", "program": "dft"}, "notes": ["The cut breaks 6.7 In–N (2.17 Å) and 3.3 Al–N (1.91 Å) bonds per nm², for the two new faces together.", "The slab's two sides differ, so its energy and stress are their means, and any pair of numbers is in the order of the terminations.", "The slab is bare and stoichiometric. A learned potential (PET-OMat) chose its cut.", "The remaining notes are on the crystal's structure and ground state.", "The gap in r²SCAN is typically 20 to 30% too narrow, by our tests."], "caution": "Some of these results are doubtful; see the notes after them.", "values": {"mean_surface_energy_J_per_m2": null, "ionisation_energy_eV": null, "electron_affinity_eV": null}, "structure": {"cell": {"a": 10.206, "b": 5.874, "c": 5.442}, "sites": [["In", "8b", 0.1619, 0.1736, 0], ["Al", "4a", 0, 0.341, 0.4976], ["N", "4a", 0, 0.3681, 0.1487], ["N", "8b", 0.1512, 0.1817, 0.601]], "relaxed_in": "r²SCAN", "starting_structure": "a calculated one from the Alexandria database", "slab": {"atoms": 36, "thickness_A": 16.3, "surface_cell": {"a": 5.87, "b": 5.89, "gamma": 60.1}}}, "ground_state": {"method": "r²SCAN", "program": "dft", "energy_above_hull_meV_per_atom": 12, "magnetic_order": "none"}, "notes_on_the_results": {"notes": ["As cut, the slab seems to have an electric field inside, from a polar cut or from charge that passes between its sides, and it wasn't relaxed. Another termination of this face needn't have one. Such a field tilts a slab's levels, and makes its energy depend on its thickness. So its figures are unreliable, and none is given as a value."], "on_the_method": {"known_error": "None applies, since it gives no value."}}, "run_times": {"this_property": ["The learned potential PET-OMat, first guess at the structure, which DFT may not use (12 atoms): 8 s on 4 vCPUs (AMD EPYC).", "The learned potential PET-OMat, screening and relaxations of candidate slabs, 4 runs (at most 128 atoms): from 81 s (1 face) to 6.6 min (12 faces) on 16 vCPUs, summing to 11 min.", "r²SCAN relaxation in a fixed cell (36 atoms, 9 k-points, cell with vacuum, 4 steps): 26 s on 4 vCPUs (AMD EPYC).", "r²SCAN relaxation in a fixed cell, 5 runs (cell with vacuum): from 18 s (48 atoms, 9 k-points, 4 steps) to 31 s (72 atoms, 6 k-points, 6 steps) on 16 vCPUs (AMD EPYC), summing to 1.9 min.", "r²SCAN single point, 9 runs: from 7 s (12 atoms, 80 k-points) to 59 s (36 atoms, 16 k-points, cell with vacuum) on 4 vCPUs, summing to 3.5 min.", "r²SCAN single point, 12 runs: from 17 s (48 atoms, 16 k-points, cell with vacuum) to 4.0 min (72 atoms, 60 k-points, cell with vacuum) on 16 vCPUs (AMD EPYC), summing to 9.8 min.", "r²SCAN single point with band energies, 3 runs (cell with vacuum): from 44 s (48 atoms, 16 k-points, bands at 28 k-points) to 73 s (48 atoms, 16 k-points, bands at 38 k-points) on 16 vCPUs (AMD EPYC), summing to 3.0 min.", "r²SCAN single point with band energies, 2 runs (12 atoms, bands at 1 k-point): 8 s (48 k-points) and 10 s (90 k-points) on 4 vCPUs (AMD EPYC).", "HSE06 single point with band energies (12 atoms, 90 k-points, bands at 1 k-point): 49 s on 16 vCPUs (Intel Xeon).", "HSE06 single point, 3 runs (cell with vacuum): from 4.4 min (36 atoms, 9 k-points) to 12 min (48 atoms, 6 k-points) on 16 vCPUs (AMD EPYC), summing to 22 min.", "Together these used 13 vCPU-hours.", "These runs were for 5 cuts of its faces together."]}}